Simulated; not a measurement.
{"formula": "Fr3Mn2Cl7", "space_group": "I4/mmm", "property": "effective masses", "method": {"name": "r²SCAN+U+rVV10 without spin–orbit coupling or phonons, as the bare bands' conductivity masses, averaged over each edge's carriers at 300 K", "program": "The DFT code and BoltzTraP2 26.3.1"}, "notes": ["A carrier's mass is the harmonic mean over directions.", "The distance to the next band is the least at one k-point, among the states within 0.1 eV of the edge.", "The masses are averaged over magnetic domains.", "The moments are held in their order, which a real crystal may have lost at 300 K. Another order, even of nearly the same energy, can halve or double a heavy mass.", "These masses can depend strongly on the U, and with the same U two codes differed by a quarter in one of our tests. Real carriers in such a crystal may hop as small polarons, which are left out.", "The remaining notes are on the crystal's structure and ground state.", "Nearly all the compounds of Fr from which the hull is built are copies of like elements' compounds, so a missing competing phase is likelier than usual.", "In our tests on five chlorides and bromides, the gap in r²SCAN with a U was up to 1.5 eV too narrow.", "r²SCAN+U+rVV10 can choose the wrong magnetic order, or give one to a crystal that really has none."], "caution": "Some of these results are doubtful; see the notes after them.", "values": {"electron_mass_mₑ": 0.44, "electron_masses_by_direction_mₑ": {"in the ab plane": 0.38, "along c": 0.63}, "electron_density_of_states_mass_mₑ": 0.43, "effective_density_of_conduction_states_at_300_K_per_cm3": 7e+18, "distance_to_the_next_conduction_band_of_its_spin_eV": 0.1, "hole_mass_mₑ": 6.9, "hole_masses_by_direction_mₑ": {"in the ab plane": 7.9, "along c": 5.5}, "hole_density_of_states_mass_mₑ": 9.0, "effective_density_of_valence_states_at_300_K_per_cm3": 6.8e+20, "distance_to_the_next_valence_band_of_its_spin_eV": 0.0}, "structure": {"cell": {"a": 5.141, "c": 27.34}, "sites": [["Fr", "2a", 0, 0, 0], ["Fr", "4e", 0, 0, 0.1839], ["Mn", "4e", 0, 0, 0.4055], ["Cl", "2b", 0, 0, 0.5], ["Cl", "4e", 0, 0, 0.3138], ["Cl", "8g", 0, 0.5, 0.0931]], "relaxed_in": "r²SCAN+U+rVV10 (U = 1.7 eV on Mn)", "starting_structure": "a guess, made by putting other elements into another crystal's structure, with its cell estimated from like compounds, by learned potentials and a fit to DFT's volumes"}, "ground_state": {"method": "r²SCAN+U+rVV10", "program": "dft", "energy_above_hull_meV_per_atom": 6, "magnetic_order": "antiferromagnetic"}, "notes_on_the_results": {"notes": ["The magnetic cell is twice as large as the crystal's primitive cell. That folds the bands, so the next band can be the same one, brought from another wavevector."], "on_the_method": {"known_error": "We have no test on magnets or on bands as narrow as its holes', whose masses depend strongly on the functional and the U, and whose real carriers often hop as small polarons."}}, "run_times": {"this_property": ["r²SCAN+U+rVV10 single point with band energies, 7 runs (24 atoms, 75 k-points, spin-polarised): from 29 s (bands at 1 k-point) to 10 min (bands at 320 k-points) on 16 vCPUs, summing to 31 min.", "BoltzTraP2, band interpolation and Boltzmann transport (24 atoms, 24 bands, 417 irreducible k-points): 9 s on 4 vCPUs (AMD EPYC).", "Together these used 8.3 vCPU-hours."]}}